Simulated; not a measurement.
{"series": "Permittivity and gap: rutile TiO₂ with 2 Ga for Ti in 8 formula units, made neutral, in the lowest arrangement found, stress-free", "what_changes": "what makes it neutral", "about": "These values are gathered from the members' own records, and the series may have further members that aren't given here. A pair of members is compared in the methods that have both. The methods disagree on it if two put it in opposite orders, each by more than any stated margin, and it's otherwise too close to tell if one is within that margin. Signs are counted likewise. A percentage is null where the mean size is within the margin. Agreement between methods doesn't show that they're right.", "quantities": [{"quantity": "1000 over the mean static permittivity", "methods_and_checks": ["DFT in VASP at 0 K, in small ordered cells, from structures that the learned potential PET-MAD proposed. Each functional has its own relaxations. A ferroelectric cell's permittivity is that of one frozen domain. So a dopant or strain that makes it more polar can lower it here, and yet raise it at room temperature, by bringing the Curie point nearer. No such permittivity has a check against measurements. Of the checks against measurements that bear on such cells, r²SCAN+rVV10 passed 1 and missed 3, as the members' records say. It missed the check of changes with doping and alloying. A doped cell is one arrangement in one shape of cell, either of which can decide the sign of a change. Undoped rutile TiO₂ is much too soft here. Its permittivity in r²SCAN+rVV10 is about 270 along a and 440 along c, against a measured 90 and 167 at room temperature, and 115 and 251 at 4 K (Samara and Peercy). So it probably turns polar too readily with strain or dopants. In PBEsol even the stress-free crystal distorts, by its vibration at (½, ½, ¼), which the real one doesn't."], "members": [{"member": "1 Mo for Ti", "note": "As the cell repeats, its added Mo and Ga atoms form endless rows of sites under 4.7 Å apart. By formal charges, its ions' shifts give a polarisation in µC/cm² of 12.8 in r²SCAN+rVV10, 12.7 in PBEsol and 10.9 in the LDA. Its own record lists a doubt.", "r²SCAN+rVV10": 13.6, "PBEsol": 10.3, "LDA": 12.5}, {"member": "1 O vacancy", "note": "As the cell repeats, its added Ga atoms form endless rows of sites under 4.7 Å apart. By formal charges, its ions' shifts give a polarisation in µC/cm² of 11.9 in r²SCAN+rVV10, 12.9 in PBEsol and 12.1 in the LDA. Its own record lists a doubt.", "r²SCAN+rVV10": 5.7, "PBEsol": 10.6, "LDA": 9.8}, {"member": "1 W for Ti", "note": "As the cell repeats, its added W and Ga atoms form endless rows of sites under 4.7 Å apart. By formal charges, its ions' shifts give a polarisation in µC/cm² of 6.4 in r²SCAN+rVV10, 6.4 in PBEsol and 0 in the LDA. In the LDA a direction is too flat to resolve, so the value may be as low as 0. Its own record lists a doubt.", "r²SCAN+rVV10": 7.8, "PBEsol": 8.5, "LDA": 1.0}, {"member": "2 Cl for O", "note": "By formal charges, its ions' shifts give a polarisation in µC/cm² of 23.2 in r²SCAN+rVV10, 23 in PBEsol and 22.7 in the LDA. Its own record lists a doubt.", "r²SCAN+rVV10": 28.6, "PBEsol": 26.2, "LDA": 28.4}, {"member": "2 Sb for Ti", "note": "As the cell repeats, its added Ga and Sb atoms form an endless network of sites under 4.7 Å apart.", "r²SCAN+rVV10": 22.6, "PBEsol": 17.3, "LDA": 23.3}, {"member": "2 Ta for Ti", "note": "As the cell repeats, its added Ta and Ga atoms form an endless network of sites under 4.7 Å apart. By formal charges, its ions' shifts give a polarisation in µC/cm² of 4.8 in r²SCAN+rVV10, 5.4 in PBEsol and 4.8 in the LDA. Its own record lists a doubt.", "r²SCAN+rVV10": 7.5, "PBEsol": 5.7, "LDA": 9.4}, {"member": "2 interstitial H", "note": "By formal charges, its ions' shifts give a polarisation in µC/cm² of 7.4 in r²SCAN+rVV10, 7.7 in PBEsol and 5.5 in the LDA.", "r²SCAN+rVV10": 16.5, "PBEsol": 14.6, "LDA": 15.5}, {"member": "2 interstitial Li", "note": "As the cell repeats, its added Ga and Li atoms form endless sheets of sites under 4.7 Å apart. By formal charges, its ions' shifts give a polarisation in µC/cm² of 2.6 in r²SCAN+rVV10, 3.4 in PBEsol and 4.5 in the LDA. The rutile cell ends in another form in PBEsol than in r²SCAN+rVV10 and the LDA, so their values are for different structures, in which some distances differ by about 0.8 Å or more, even at one volume. Its own record lists a doubt.", "r²SCAN+rVV10": 20.9, "PBEsol": 31.1, "LDA": 19.8}], "agreement": {"margin": 0.4, "all methods": {"on_each_member's_sign": {"agree": 8, "disagree": 0}, "on_each_pair's_order": {"agree": 22, "disagree": 5, "too_close_to_tell": 1}}, "PBEsol against r²SCAN+rVV10": {"on_each_member's_sign": {"agree": 8, "disagree": 0}, "on_each_pair's_order": {"agree": 22, "disagree": 4, "too_close_to_tell": 2}, "mean_difference": 0.138, "mean_absolute_difference_as_percent_of_the_mean_size": 24.8, "mean_absolute_difference_in_changes_between_members_as_percent_of_their_mean_size": 57.2}, "LDA against r²SCAN+rVV10": {"on_each_member's_sign": {"agree": 8, "disagree": 0}, "on_each_pair's_order": {"agree": 25, "disagree": 1, "too_close_to_tell": 2}, "mean_difference": -0.438, "mean_absolute_difference_as_percent_of_the_mean_size": 13.7, "mean_absolute_difference_in_changes_between_members_as_percent_of_their_mean_size": 35.1}}}, {"quantity": "the permittivity between fields of ±1 MV/cm along the most polarisable axis", "methods_and_checks": ["DFT in VASP at 0 K, in small ordered cells, from structures that the learned potential PET-MAD proposed. Each functional has its own relaxations. Of the checks against measurements that bear on such cells, r²SCAN+rVV10 passed none and missed 1, as the members' records say. A doped cell is one arrangement in one shape of cell, either of which can decide the sign of a change."], "members": [{"member": "1 Mo for Ti", "note": "As the cell repeats, its added Mo and Ga atoms form endless rows of sites under 4.7 Å apart. Its own record lists a doubt.", "r²SCAN+rVV10": 75.5, "PBEsol": 89.8, "LDA": 79.3}, {"member": "1 O vacancy", "note": "As the cell repeats, its added Ga atoms form endless rows of sites under 4.7 Å apart. The field switches it in PBEsol. Its own record lists a doubt.", "r²SCAN+rVV10": 107.0, "PBEsol": 135.0, "LDA": 98.9}, {"member": "1 W for Ti", "note": "As the cell repeats, its added W and Ga atoms form endless rows of sites under 4.7 Å apart. The field switches it in r²SCAN+rVV10. Its own record lists a doubt.", "r²SCAN+rVV10": 197.0, "PBEsol": 152.0, "LDA": 170.0}, {"member": "2 Cl for O", "note": "Its own record lists a doubt.", "r²SCAN+rVV10": 43.6, "PBEsol": 44.7, "LDA": 43.1}, {"member": "2 Sb for Ti", "note": "As the cell repeats, its added Ga and Sb atoms form an endless network of sites under 4.7 Å apart.", "r²SCAN+rVV10": 78.9, "PBEsol": 106.0, "LDA": 75.7}, {"member": "2 Ta for Ti", "note": "As the cell repeats, its added Ta and Ga atoms form an endless network of sites under 4.7 Å apart. The field switches it in PBEsol. Its own record lists a doubt.", "r²SCAN+rVV10": 116.0, "PBEsol": 142.0, "LDA": 106.0}, {"member": "2 interstitial H", "r²SCAN+rVV10": 82.9, "PBEsol": 98.0, "LDA": 83.9}, {"member": "2 interstitial Li", "note": "As the cell repeats, its added Ga and Li atoms form endless sheets of sites under 4.7 Å apart. The rutile cell ends in another form in PBEsol than in r²SCAN+rVV10 and the LDA, so their values are for different structures, in which some distances differ by about 0.8 Å or more, even at one volume. Its own record lists a doubt.", "r²SCAN+rVV10": 64.7, "PBEsol": 46.9, "LDA": 68.7}], "agreement": {"margin": 4.6, "all methods": {"on_each_member's_sign": {"agree": 8, "disagree": 0}, "on_each_pair's_order": {"agree": 24, "disagree": 1, "too_close_to_tell": 3}}, "PBEsol against r²SCAN+rVV10": {"on_each_member's_sign": {"agree": 8, "disagree": 0}, "on_each_pair's_order": {"agree": 25, "disagree": 0, "too_close_to_tell": 3}, "mean_difference": 6.1, "mean_absolute_difference_as_percent_of_the_mean_size": 22.8, "mean_absolute_difference_in_changes_between_members_as_percent_of_their_mean_size": 56.8}, "LDA against r²SCAN+rVV10": {"on_each_member's_sign": {"agree": 8, "disagree": 0}, "on_each_pair's_order": {"agree": 25, "disagree": 0, "too_close_to_tell": 3}, "mean_difference": -5.0, "mean_absolute_difference_as_percent_of_the_mean_size": 7.5, "mean_absolute_difference_in_changes_between_members_as_percent_of_their_mean_size": 22.1}}}, {"quantity": "the gap, in eV", "methods_and_checks": ["DFT in VASP at 0 K, in small ordered cells, from structures that the learned potential PET-MAD proposed. Each functional has its own relaxations, but for the hybrids and any G₀W₀, which are on the r²SCAN+rVV10 structures. Of the checks against measurements that bear on such cells, HSE06 passed 1 and missed none, as the members' records say. A doped cell is one arrangement in one shape of cell, either of which can decide the sign of a change."], "members": [{"member": "1 Mo for Ti", "note": "As the cell repeats, its added Mo and Ga atoms form endless rows of sites under 4.7 Å apart. Its own record lists a doubt.", "r²SCAN+rVV10": 2.01, "PBEsol": 1.72, "LDA": 1.59, "HSE06": 3.06, "dielectric-dependent hybrid": 2.97}, {"member": "1 O vacancy", "note": "As the cell repeats, its added Ga atoms form endless rows of sites under 4.7 Å apart. Its own record lists a doubt.", "r²SCAN+rVV10": 2.45, "PBEsol": 2.07, "LDA": 2.03, "HSE06": 3.69, "dielectric-dependent hybrid": 3.54}, {"member": "1 W for Ti", "note": "As the cell repeats, its added W and Ga atoms form endless rows of sites under 4.7 Å apart. Its own record lists a doubt.", "r²SCAN+rVV10": 2.32, "PBEsol": 1.94, "LDA": 1.85, "HSE06": 3.41, "dielectric-dependent hybrid": 3.3}, {"member": "2 Cl for O", "note": "Its own record lists a doubt.", "r²SCAN+rVV10": 2.69, "PBEsol": 2.3, "LDA": 2.21, "HSE06": 3.88, "dielectric-dependent hybrid": 3.87}, {"member": "2 Sb for Ti", "note": "As the cell repeats, its added Ga and Sb atoms form an endless network of sites under 4.7 Å apart.", "r²SCAN+rVV10": 2.06, "PBEsol": 1.56, "LDA": 1.59, "HSE06": 3.29, "dielectric-dependent hybrid": 3.28}, {"member": "2 Ta for Ti", "note": "As the cell repeats, its added Ta and Ga atoms form an endless network of sites under 4.7 Å apart. Its own record lists a doubt.", "r²SCAN+rVV10": 2.48, "PBEsol": 2.05, "LDA": 2.03, "HSE06": 3.71, "dielectric-dependent hybrid": 3.59}, {"member": "2 interstitial H", "r²SCAN+rVV10": 2.83, "PBEsol": 2.45, "LDA": 2.47, "HSE06": 4.08, "dielectric-dependent hybrid": 3.97}, {"member": "2 interstitial Li", "note": "As the cell repeats, its added Ga and Li atoms form endless sheets of sites under 4.7 Å apart. The rutile cell ends in another form in PBEsol than in r²SCAN+rVV10 and the LDA, so their values are for different structures, in which some distances differ by about 0.8 Å or more, even at one volume. Its own record lists a doubt.", "r²SCAN+rVV10": 2.69, "PBEsol": 2.64, "LDA": 2.24, "HSE06": 3.91, "dielectric-dependent hybrid": 3.83}], "agreement": {"margin": 0.02, "all methods": {"on_each_member's_sign": {"agree": 8, "disagree": 0}, "on_each_pair's_order": {"agree": 23, "disagree": 3, "too_close_to_tell": 2}}, "PBEsol against r²SCAN+rVV10": {"on_each_member's_sign": {"agree": 8, "disagree": 0}, "on_each_pair's_order": {"agree": 24, "disagree": 2, "too_close_to_tell": 2}, "mean_difference": -0.35, "mean_absolute_difference_as_percent_of_the_mean_size": 14.3, "mean_absolute_difference_in_changes_between_members_as_percent_of_their_mean_size": 38.7}, "LDA against r²SCAN+rVV10": {"on_each_member's_sign": {"agree": 8, "disagree": 0}, "on_each_pair's_order": {"agree": 25, "disagree": 0, "too_close_to_tell": 3}, "mean_difference": -0.44, "mean_absolute_difference_as_percent_of_the_mean_size": 18.0, "mean_absolute_difference_in_changes_between_members_as_percent_of_their_mean_size": 12.4}, "HSE06 against r²SCAN+rVV10": {"on_each_member's_sign": {"agree": 8, "disagree": 0}, "on_each_pair's_order": {"agree": 26, "disagree": 0, "too_close_to_tell": 2}, "mean_difference": 1.19, "mean_absolute_difference_as_percent_of_the_mean_size": 48.6, "mean_absolute_difference_in_changes_between_members_as_percent_of_their_mean_size": 22.7}, "dielectric-dependent hybrid against r²SCAN+rVV10": {"on_each_member's_sign": {"agree": 8, "disagree": 0}, "on_each_pair's_order": {"agree": 26, "disagree": 0, "too_close_to_tell": 2}, "mean_difference": 1.1, "mean_absolute_difference_as_percent_of_the_mean_size": 45.2, "mean_absolute_difference_in_changes_between_members_as_percent_of_their_mean_size": 29.9}}}]}